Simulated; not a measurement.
{"formula": "PdCu5Au2", "space_group": "I4/mmm", "property": "plasma frequency and Fermi velocity", "method": {"name": "r²SCAN", "program": "The DFT code and BoltzTraP2 26.3.1", "known_error": "In our tests on 28 metals, its plasma frequencies missed the measured ones by 13% in the median and were mostly too high, most of all in the magnets Fe and FeSn, at 1.7 and 2.6 times the measured."}, "notes": ["BoltzTraP2 interpolated the bands from 183 irreducible k-points. The sums over the Fermi surface are at 300 K, without spin–orbit coupling. The plasma frequency is Drude's, unscreened. All electrons are taken to have one mean free path λ, which isn't calculated. Correlations that make electrons heavier are left out."], "values": {"plasma_frequency_eV": 6.85, "rms_fermi_velocity_1e5_m_per_s": 9.64, "resistivity_times_mean_free_path_1e-16_ohm_m2": 10.7, "lowest_plasma_frequency_eV": 6.54, "highest_plasma_frequency_eV": 7.43, "resistivity_times_mean_free_path_along_best_axis_1e-16_ohm_m2": 9.34, "resistivity_times_mean_free_path_along_worst_axis_1e-16_ohm_m2": 11.5}, "structure": {"cell": {"a": 5.46, "c": 7.226}, "sites": [["Pd", "2a", 0, 0, 0], ["Cu", "2b", 0, 0, 0.5], ["Cu", "8f", 0.25, 0.25, 0.25], ["Au", "4c", 0, 0.5, 0]], "relaxed_in": "r²SCAN", "starting_structure": "a calculated one from the Alexandria database"}, "ground_state": {"method": "r²SCAN", "program": "dft", "energy_above_hull_meV_per_atom": 10, "magnetic_order": "none"}, "notes_on_the_results": {"notes": ["The plasma frequency is 6.54 eV in the ab plane and 7.43 along c, with a root mean square of 6.85. On their own k-mesh, these sums have 0.26 states per eV and atom at the Fermi level.", "The resistivity times λ is 11.5 × 10⁻¹⁶ Ω m² in the ab plane and 9.34 along c, with a harmonic mean of 10.7."]}, "run_times": {"this_property": ["r²SCAN single point with band energies, 2 runs (8 atoms, 432 k-points): 16 s (bands at 75 k-points) and 24 s (bands at 183 k-points) on 4 vCPUs (AMD EPYC).", "r²SCAN single point with band energies (8 atoms, 432 k-points, bands at 320 k-points): 13 s on 16 vCPUs (AMD EPYC).", "BoltzTraP2, band interpolation and Boltzmann transport, 2 runs (8 atoms, 5 bands): 8 s (183 irreducible k-points) and 10 s (75 irreducible k-points) on 4 vCPUs (AMD EPYC).", "Together these used 7.3 vCPU-minutes."]}}